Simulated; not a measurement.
{"formula": "Sc2HfIr3", "space_group": "P4/mmm", "property": "core-level shift in X-ray photoemission", "of": {"line": "Ir 4f", "reference": "iridium, in space group 225"}, "method": {"name": "r²SCAN without spin–orbit coupling, with a core electron lifted to the Fermi level on one atom in a supercell of 48 atoms, and the valence electrons relaxed (ΔSCF). Our own script subtracts the reference crystal's result", "program": "VASP 6.6.1", "known_error": "In our tests on 43 lines of metals it missed the measured shifts by 0.3 eV on average, and Pd's and Pt's in intermetallics were about 0.6 too high."}, "notes": ["The sites of Ir are numbered as the structure lists them, and a value without a site is the mean over its atoms.", "A positive shift is a higher binding energy than the reference's. The initial-state part is from the level's depth in the ground state, and the screening part is positive where the hole is screened less well than in the reference. Satellites, vibrations and surfaces are left out.", "The level's depth is from the crystal's own cell, and the screening part from two runs of the supercell with the same settings, with the hole and without. There the hole's atom is a species of its own, and the others may have softer PAW files.", "The reference was calculated at its measured structure."], "caution": "The crystal's structure or ground state is in some doubt; see the notes after the results.", "values": {"binding_energy_from_the_fermi_level_eV": 60.31, "binding_energy_shift_eV": -0.49, "initial_state_part_eV": -0.61, "screening_part_eV": 0.12, "binding_energy_from_the_fermi_level_by_site_eV": {"Ir1": 60.2, "Ir2": 60.37}, "binding_energy_shift_by_site_eV": {"Ir1": -0.59, "Ir2": -0.43}, "initial_state_part_by_site_eV": {"Ir1": -0.8, "Ir2": -0.51}, "screening_part_by_site_eV": {"Ir1": 0.2, "Ir2": 0.08}, "counted_from": "the Fermi level", "reference_counted_from": "the Fermi level"}, "structure": {"cell": {"a": 3.14, "c": 10.3}, "sites": [["Sc", "2g", 0, 0, 0.3379], ["Hf", "1a", 0, 0, 0], ["Ir", "1d", 0.5, 0.5, 0.5], ["Ir", "2h", 0.5, 0.5, 0.164]], "relaxed_in": "r²SCAN", "starting_structure": "a calculated one from the Alexandria database"}, "ground_state": {"method": "r²SCAN", "program": "our DFT code", "energy_above_hull_meV_per_atom": 17, "magnetic_order": "none"}, "notes_on_the_results": {"notes": ["The remaining notes are on the crystal's structure and ground state.", "Another structure of this formula, one from Alexandria in space group Cmmm, lies 6 meV per atom below the crystal."]}, "run_times": {"this_property": ["VASP, r²SCAN ground state with its core levels, 2 runs: 13 s (1 atom, 24×24×24 k-mesh) and 91 s (6 atoms, 864 k-points) on 16 vCPUs (AMD EPYC).", "VASP, r²SCAN ΔSCF core-level binding energy from a ground state and a core-hole run, 3 runs: from 4.0 min (27 atoms, 4×4×4 k-mesh) to 12 min (48 atoms, 36 k-points) on 16 vCPUs, summing to 28 min.", "Together these used 8.0 vCPU-hours.", "Its runs, timed or not, include those on its reference."]}}